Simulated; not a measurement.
{"series": "Loss of NEt2 from MH2(NEt2) as a radical, in the gas", "what_changes": "the central atom, M", "about": "These values are gathered from the members' own records, and the series may have further members that aren't given here. A pair of members is compared in the methods that have both. The methods disagree on it if two put it in opposite orders, each by more than any stated margin, and it's otherwise too close to tell if one is within that margin. Signs are counted likewise. A percentage is null where the mean size is within the margin. Agreement between methods doesn't show that they're right.", "quantities": [{"quantity": "the reaction's enthalpy at 298 K, in kJ/mol", "methods_and_checks": ["Single points, in Gaussian bases, on PBE0-D3(BJ) structures, with shared vibrational and spin–orbit terms. CCSD(T) is in a triple-zeta basis, with MP2's correction to quadruple zeta. A member may never have been made. The check that follows covers only the members that are marked as within it. On 36 measured main-group bond enthalpies (nearly all to H, halogens or alkyls, and none of them to Ga or In), ωB97M-V is off by a mean of 10 kJ/mol (3.1%), and passes the marks that were set beforehand."], "members": [{"member": "BH2(NEt2)", "ωB97M-V": 552.1, "PBE0-D3(BJ)": 534.6, "r²SCAN-D4": 515.4, "ωB97M(2)": 554.5, "CCSD(T)": 547.9}, {"member": "AlH2(NEt2)", "ωB97M-V": 397.9, "PBE0-D3(BJ)": 371.0, "r²SCAN-D4": 363.4, "ωB97M(2)": 399.5, "CCSD(T)": 397.8}, {"member": "GaH2(NEt2)", "ωB97M-V": 328.0, "PBE0-D3(BJ)": 317.5, "r²SCAN-D4": 309.5, "ωB97M(2)": 342.2, "CCSD(T)": 345.8}, {"member": "InH2(NEt2)", "ωB97M-V": 261.3, "PBE0-D3(BJ)": 247.6, "r²SCAN-D4": 237.9, "ωB97M(2)": 271.3, "CCSD(T)": 271.6}, {"member": "PH2(NEt2)", "ωB97M-V": 274.1, "PBE0-D3(BJ)": 259.1, "r²SCAN-D4": 239.8, "ωB97M(2)": 278.1, "CCSD(T)": 270.3}, {"member": "AsH2(NEt2)", "ωB97M-V": 214.1, "PBE0-D3(BJ)": 208.4, "r²SCAN-D4": 192.6, "ωB97M(2)": 226.9, "CCSD(T)": 221.5}, {"member": "SbH2(NEt2)", "ωB97M-V": 194.2, "PBE0-D3(BJ)": 187.7, "r²SCAN-D4": 172.9, "ωB97M(2)": 205.8, "CCSD(T)": 202.7}, {"member": "BiH2(NEt2)", "ωB97M-V": 152.9, "PBE0-D3(BJ)": 148.6, "r²SCAN-D4": 136.8, "ωB97M(2)": 165.4, "CCSD(T)": 165.1}], "agreement": {"margin": 4.0, "all methods": {"on_each_member's_sign": {"agree": 8, "disagree": 0}, "on_each_pair's_order": {"agree": 27, "disagree": 0, "too_close_to_tell": 1}}, "PBE0-D3(BJ) against ωB97M-V": {"on_each_member's_sign": {"agree": 8, "disagree": 0}, "on_each_pair's_order": {"agree": 28, "disagree": 0}, "mean_difference": -12.5, "mean_absolute_difference_as_percent_of_the_mean_size": 4.2, "mean_absolute_difference_in_changes_between_members_as_percent_of_their_mean_size": 5.9}, "r²SCAN-D4 against ωB97M-V": {"on_each_member's_sign": {"agree": 8, "disagree": 0}, "on_each_pair's_order": {"agree": 27, "disagree": 0, "too_close_to_tell": 1}, "mean_difference": -25.8, "mean_absolute_difference_as_percent_of_the_mean_size": 8.7, "mean_absolute_difference_in_changes_between_members_as_percent_of_their_mean_size": 6.4}, "ωB97M(2) against ωB97M-V": {"on_each_member's_sign": {"agree": 8, "disagree": 0}, "on_each_pair's_order": {"agree": 28, "disagree": 0}, "mean_difference": 8.64, "mean_absolute_difference_as_percent_of_the_mean_size": 2.9, "mean_absolute_difference_in_changes_between_members_as_percent_of_their_mean_size": 4.0}, "CCSD(T) against ωB97M-V": {"on_each_member's_sign": {"agree": 8, "disagree": 0}, "on_each_pair's_order": {"agree": 27, "disagree": 0, "too_close_to_tell": 1}, "mean_difference": 6.01, "mean_absolute_difference_as_percent_of_the_mean_size": 2.7, "mean_absolute_difference_in_changes_between_members_as_percent_of_their_mean_size": 6.4}}}, {"quantity": "the length of the bond that breaks, in Å", "methods_and_checks": ["Relaxed in PBE0-D3(BJ), in the DFT code. On 33 measured gas-phase bond lengths, PBE0-D3(BJ) is off by a mean of 0.009 Å (0.5%), and passes the marks that were set beforehand."], "members": [{"member": "BH2(NEt2)", "PBE0-D3(BJ)": 1.384}, {"member": "AlH2(NEt2)", "PBE0-D3(BJ)": 1.772}, {"member": "GaH2(NEt2)", "PBE0-D3(BJ)": 1.811}, {"member": "InH2(NEt2)", "PBE0-D3(BJ)": 2.026}, {"member": "PH2(NEt2)", "PBE0-D3(BJ)": 1.7}, {"member": "AsH2(NEt2)", "PBE0-D3(BJ)": 1.851}, {"member": "SbH2(NEt2)", "PBE0-D3(BJ)": 2.036}, {"member": "BiH2(NEt2)", "PBE0-D3(BJ)": 2.14}]}]}